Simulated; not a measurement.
{"formula": "Sr3CaS4", "space_group": "Cmmm", "property": "Seebeck coefficient against doping and temperature", "of": {"carriers": "holes"}, "method": {"name": "Boltzmann equation at a constant relaxation time, on r²SCAN's bands with spin–orbit coupling and without rVV10", "program": "The DFT code and BoltzTraP2 26.3.1", "known_error": "In our only tests with gaps over 1 eV in r²SCAN, on three oxides and TiCoSb, whose gaps reach 2.2 eV, it fell short of all 14 measured coefficients, typically by a third."}, "notes": ["BoltzTraP2 interpolated the bands from 196 k-points that symmetry leaves distinct, and misses further points near the edges by about 1 meV.", "Each mass is that of one parabolic band with as many holes and the same conductivity or Seebeck coefficient.", "The values without an axis are for grains of all orientations side by side.", "While one sign of carrier conducts, the coefficient depends on how the relaxation time changes with energy, and not on its length. The second set of values has scattering in proportion to the density of states, which in doped crystals missed measurements by more, nearly always falling short, and sometimes had the wrong sign.", "Doping only moves the Fermi level in the static crystal's bands, which is crude at 10²¹ per cm³. Phonon drag and polarons are left out, and whether the crystal can be so doped or so heated isn't calculated.", "The remaining notes are on the crystal's structure and ground state.", "The gap in r²SCAN+rVV10 is typically 20 to 30% too narrow, by our tests."], "caution": "Some of these results are doubtful; see the notes after them.", "values": {"net_doping_per_cm3": [1e+18, 1e+19, 1e+20, 1e+21], "seebeck_coefficient_microvolt_per_K": {"300 K": [539, 343, 168, 67], "600 K": [660, 462, 272, 120], "900 K": [727, 529, 335, 160]}, "seebeck_coefficient_with_scattering_by_density_of_states_microvolt_per_K": {"300 K": [468, 273, 104, 32], "600 K": [575, 378, 191, 62], "900 K": [641, 443, 251, 91]}, "seebeck_coefficient_by_axis_microvolt_per_K": {"a": {"300 K": [539, 343, 168, 67], "600 K": [660, 462, 273, 120], "900 K": [726, 528, 333, 157]}, "b": {"300 K": [540, 344, 168, 66], "600 K": [659, 462, 272, 118], "900 K": [725, 527, 333, 157]}, "c": {"300 K": [538, 343, 168, 66], "600 K": [660, 462, 273, 122], "900 K": [731, 533, 338, 166]}}, "conductivity_over_relaxation_time_1e18_per_ohm_m_s": {"300 K": [0.029, 0.29, 2.7, 24], "600 K": [0.026, 0.26, 2.6, 24], "900 K": [0.024, 0.24, 2.4, 22]}, "conductivity_over_relaxation_time_by_axis_1e18_per_ohm_m_s": {"a": {"300 K": [0.03, 0.29, 2.8, 24], "600 K": [0.026, 0.26, 2.6, 24], "900 K": [0.024, 0.24, 2.4, 22]}, "b": {"300 K": [0.029, 0.29, 2.7, 24], "600 K": [0.026, 0.26, 2.5, 23], "900 K": [0.023, 0.23, 2.3, 21]}, "c": {"300 K": [0.03, 0.29, 2.8, 25], "600 K": [0.026, 0.26, 2.6, 24], "900 K": [0.024, 0.24, 2.4, 22]}}, "fermi_level_below_the_valence_band_top_eV": {"300 K": [-0.09, -0.03, 0.04, 0.2], "600 K": [-0.25, -0.13, -0.01, 0.18], "900 K": [-0.44, -0.26, -0.08, 0.15]}, "conductivity_mass_in_electron_masses": {"300 K": [0.96, 0.97, 1.0, 1.2], "600 K": [1.1, 1.1, 1.1, 1.2], "900 K": [1.2, 1.2, 1.2, 1.3]}, "seebeck_mass_in_electron_masses": {"300 K": [1.4, 1.4, 1.6, 2.3], "600 K": [1.8, 1.8, 1.9, 2.3], "900 K": [2.0, 2.0, 2.1, 2.2]}, "highest_power_factor_over_relaxation_time_1e10_W_per_m_K2_s": {"300 K": 11, "600 K": 34, "900 K": 56}, "doping_at_that_power_factor_per_cm3": {"300 K": 9e+20, "600 K": 1e+21, "900 K": 1e+21}, "seebeck_coefficient_at_that_power_factor_microvolt_per_K": {"300 K": 72, "600 K": 120, "900 K": 160}, "with_a_coefficient_of_at_least_100_microvolt_per_K": {"highest_power_factor_over_relaxation_time_1e10_W_per_m_K2_s": {"300 K": 10}, "doping_at_that_power_factor_per_cm3": {"300 K": 4e+20}, "seebeck_coefficient_at_that_power_factor_microvolt_per_K": {"300 K": 102}}, "gap_of_these_bands_eV": 2.81}, "structure": {"cell": {"a": 8.396, "b": 11.869, "c": 4.196}, "sites": [["Sr", "2a", 0, 0, 0], ["Sr", "4f", 0.25, 0.25, 0.5], ["Ca", "2b", 0.5, 0, 0], ["S", "4h", 0.2587, 0, 0.5], ["S", "4i", 0, 0.2545, 0]], "relaxed_in": "r²SCAN+rVV10", "starting_structure": "a calculated one from the Materials Project"}, "ground_state": {"method": "r²SCAN+rVV10", "program": "dft", "energy_above_hull_meV_per_atom": 14, "magnetic_order": "none"}, "notes_on_the_results": {"notes": ["The bands have a gap of 2.81 eV, against a gap of 2.85 eV without spin–orbit coupling.", "Within 0.3 eV of their top, the valence bands have maxima at Γ (one valley, shared by 2 bands) and at Γ (one valley, 0.10 eV lower).", "The highest power factor is sought among the dopings of 10¹⁷ to 10²¹ per cm³ that give the coefficient the carriers' own sign, and leave the Fermi level within 0.5 eV of the gap. At 600 and 900 K it is still rising at one of those limits. At 300 K its coefficient is under 100 μV/K in size, so the carriers' own conduction of heat would leave a poor thermoelectric."]}, "run_times": {"this_property": ["r²SCAN single point, 2 runs (8 atoms): 10 s (54 k-points) and 10 s (225 k-points) on 4 vCPUs (AMD EPYC).", "r²SCAN single point with band energies, 2 runs (8 atoms, 54 k-points): 8 s (bands at 8 k-points) and 14 s (bands at 76 k-points) on 4 vCPUs (AMD EPYC).", "r²SCAN+SOC single point with band energies, 3 runs (8 atoms, 54 k-points): from 10 s (bands at 45 k-points) to 19 s (bands at 73 k-points) on 16 vCPUs (AMD EPYC), summing to 47 s.", "BoltzTraP2, band interpolation and Boltzmann transport (8 atoms, 11 bands, 196 irreducible k-points): 5 s on 4 vCPUs (Intel Xeon).", "BoltzTraP2, band interpolation and search for valleys (8 atoms, 11 bands, 196 irreducible k-points): 3 s on 4 vCPUs (Intel Xeon).", "Together these used 16 vCPU-minutes."]}}